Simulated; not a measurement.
{"formula": "Hf2TeS6", "space_group": "C2/m", "property": "band gap", "method": {"name": "HSE06, without phonons or spin–orbit coupling, but for the values that name the coupling", "program": "dft", "known_error": "In our tests on 150 semiconductors to which it gave 1 to 4 eV, HSE06 missed the measured gap by 0.3 eV on average, and was up to about 1 eV too narrow in ionic ones."}, "notes": ["HSE06's band edges were sought on its k-mesh, at points where the ground state's bands lie at or near their edges, and where its own levels pointed to a narrower gap. So a place that symmetry doesn't fix is usually taken from those bands, and is only rough.", "The change that spin–orbit coupling makes to the gap is from HSE06 made self-consistent with it.", "Coordinates of k are in the reciprocal axes of the conventional cell."], "structure": {"cell": {"a": 16.123, "b": 3.676, "c": 7.354, "beta": 102.36}, "sites": [["Hf", "4i", 0.3307, 0, 0.6625], ["Te", "2a", 0, 0, 0], ["S", "4i", 0.1673, 0, 0.0951], ["S", "4i", 0.1698, 0, 0.5785], ["S", "4i", 0.4932, 0, 0.7389]], "relaxed_in": "r²SCAN+rVV10", "starting_structure": "a calculated one from the Alexandria database"}, "values": {"band_gap_eV": 1.75, "gap_type": "indirect", "valence_top_at": "near k = (0, 0.1, 0.5)", "conduction_bottom_at": "zone-boundary point k = (1, 0, 0)", "least_direct_gap_eV": 1.96, "least_direct_gap_at": "zone-boundary point k = (1, 0, 0)", "band_gap_with_spin_orbit_eV": 1.75, "least_direct_gap_with_spin_orbit_eV": 1.96}, "ground_state": {"method": "r²SCAN+rVV10", "program": "dft", "energy_above_hull_meV_per_atom": 71, "band_gap_eV": 1.35, "band_gap_with_spin_orbit_eV": 1.35, "magnetic_order": "none"}, "run_times": {"this_property": ["HSE06 single point with band energies, 2 runs (9 atoms): 19 s (25 k-points, bands at 4 k-points) and 42 s (80 k-points, bands at 7 k-points) on 16 vCPUs (AMD EPYC).", "HSE06+SOC single point with band energies (9 atoms, 25 k-points, bands at 4 k-points): 2.0 min on 16 vCPUs (AMD EPYC).", "Together these used 48 vCPU-minutes."]}}